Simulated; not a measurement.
{"formula": "CH7N5O3", "space_group": "P-1", "property": "orbital make-up of the electronic states", "method": {"name": "r²SCAN+rVV10, with Löwdin's projections of the states", "program": "our DFT code", "known_error": "In our tests on 61 crystals, our DFT code and VASP agreed within 0.05 eV on a centre and 1 point on a share nine times in ten, but another choice of orbitals often changes a share by 10 to 60% of itself, and typically moves a centre by 0.1 eV, or by 0.3 for an early metal's d and 0.7 for a metal's p."}, "notes": ["Our DFT code projects the states on free atoms' orbitals, made orthogonal by Löwdin's method, and our own script averages over energy, so counts and shares are approximate.", "A shell's centre is the mean energy of the middle 80% of its filled states, over all its element's atoms, and its marks are the means around their 10% and 90% points. Its count includes its share of the bonds, so a formally empty shell has one too.", "Energies are from the valence-band top, and states are counted down to −12 eV. A shell may have gaps between its marks, so its centre is a mean and needn't be a level. Weight in a distant band can pull a mark far out, and the centre too.", "The shares of the highest filled and the lowest empty state are means over any states that are degenerate with them. Those within 0.3 eV can differ, since a flatter band nearby can outweigh that state.", "The rest of the states lies in shells that aren't named, such as most elements' outer s, or in no orbital, as between the atoms.", "The remaining notes are on the crystal's structure and ground state.", "In a crystal of molecules, the gap in r²SCAN+rVV10 was typically 35 to 45% narrower than by G₀W₀ in our tests."], "caution": "Some of these results are doubtful; see the notes after them.", "values": {"filled_shells": {"C 2p": {"electrons_per_atom": 1.8, "centre_eV": -6.06, "lower_mark_eV": -8.9, "upper_mark_eV": -4.2}, "H 1s": {"electrons_per_atom": 0.5, "centre_eV": -7.26, "lower_mark_eV": -10.0, "upper_mark_eV": -4.1}, "O 2p": {"electrons_per_atom": 4.5, "centre_eV": -2.96, "lower_mark_eV": -8.1, "upper_mark_eV": -0.3}, "N 2p": {"electrons_per_atom": 3.5, "centre_eV": -5.13, "lower_mark_eV": -9.1, "upper_mark_eV": -0.3}}, "shares_within_0.3_eV_of_the_valence_band_top_percent": {"O 2p": 51, "N 2p": 46, "H 1s": 2, "the rest": 1}, "shares_within_0.3_eV_of_the_conduction_band_bottom_percent": {"O 2p": 54, "N 2p": 38, "H 1s": 2, "the rest": 5}, "shares_of_the_highest_filled_state_percent": {"N 2p": 65, "O 2p": 31, "H 1s": 3, "the rest": 1}, "shares_of_the_lowest_empty_state_percent": {"O 2p": 52, "N 2p": 37, "H 1s": 4, "C 2p": 1, "the rest": 6}}, "structure": {"cell": {"a": 5.97, "b": 6.949, "c": 7.475, "alpha": 101.88, "beta": 111.02, "gamma": 102.3}, "sites": [["C", "2i", 0.0943, 0.3146, 0.063], ["H", "2i", 0.0462, 0.6694, 0.7233], ["H", "2i", 0.1188, 0.9117, 0.2099], ["H", "2i", 0.1264, 0.2844, 0.6625], ["H", "2i", 0.2448, 0.8462, 0.957], ["H", "2i", 0.2855, 0.1379, 0.7656], ["H", "2i", 0.3307, 0.5544, 0.3106], ["H", "2i", 0.4397, 0.5059, 0.1235], ["O", "2i", 0.2419, 0.6835, 0.5229], ["O", "2i", 0.3803, 0.1593, 0.4388], ["O", "2i", 0.4915, 0.9431, 0.7906], ["N", "2i", 0.0459, 0.2065, 0.876], ["N", "2i", 0.083, 0.7286, 0.8697], ["N", "2i", 0.2195, 0.2592, 0.7948], ["N", "2i", 0.3131, 0.4605, 0.1795], ["N", "2i", 0.4517, 0.8228, 0.6246]], "relaxed_in": "r²SCAN+rVV10", "starting_structure": "a measured one from the Crystallography Open Database"}, "ground_state": {"method": "r²SCAN+rVV10", "program": "our DFT code", "energy_above_hull_meV_per_atom": 334, "magnetic_order": "none"}, "notes_on_the_results": {"notes": ["What a shell has below the lowest energy that is counted, as in the 2s bands of N, O and F, is left out, so its count can be short. That limit may run through a band here, so the marks and centres of H 1s may depend on it.", "The remaining notes are on the crystal's structure and ground state.", "Its volume ends 7% smaller than in the measured structure from which it began. The calculation leaves out thermal and zero-point expansion."]}, "run_times": {"this_property": ["Our DFT code, r²SCAN+rVV10 single point with density of states (32 atoms, 80 k-points, 891-point k-mesh for the density of states): 59 s on 16 vCPUs (AMD EPYC)."]}}